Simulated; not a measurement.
{"material": "amorphous SiO₂/largely crystalline HfO₂ with an oxide layer of 75% Nb and 25% Be", "family": "dipole layers between amorphous silica and largely crystalline hafnia", "design": {"dopant": "Nb", "codopant": "Be", "share": 25}, "added_cations_1e14_per_cm2": {"Be": 1.81, "Nb": 5.44}, "method": "Learned potentials made this structure. NEP89 quenched the two films, and PET-MAD relaxed them, and then, with every mass set to 25 u, melted the middle of the stack at 5000 K, held it at 3200 K for 4.5 ps, cooled it to 1400 K in 9 ps and then to 100 K, and relaxed it. r²SCAN at 500 eV (PAW, Γ point, dipole correction) then relaxed it for up to 12 steps, towards 0.12 eV/Å. Atoms tagged 0 stayed where the potentials put them, and those tagged 2 moved as one body. The undoped stacks' and crystalline oxides' values were calculated beforehand in the DFT code, with the same PAW files. A threshold shift is the vacuum step of a blank, which is the same stack with a layer of HfO₂, less this stack's.", "check_against_measurements": "This method missed its check: for six elements, differences between mean shifts were 0.32 V off, where 0.25 was allowed and predicting no change gives 0.44. That supports a large change's direction, and not its size. The other quantities are unchecked. No measured shift was compared for Be. No measured shift was compared for Nb.", "limits": "There is no silicon channel, gate metal or fixed charge, and the layer was put at the interface by hand. The potentials have no explicit long-range electrostatics. PET-MAD's energies favour large dipoles more than r²SCAN's do, so it probably exaggerates differences between layers. The slab's free faces can set its gap. The melt's height is fixed by an assumed volume for each oxide, which the added thickness mostly repeats.", "note": "This is one small glass. Its step scatters from glass to glass by 0.6 to 1.2 V, depending on the layer, so only the mean of many is a prediction. A state's shares are as the DFT code divides it among the atoms, and another division would give other shares.", "zero_of_the_shifts": "The blank only adds HfO₂ to HfO₂, which should shift nothing, yet its vacuum step lies 0.26 ± 0.05 V from that of the stack with no layer, for an unknown cause. So the zero of these shifts is unsure by about that much, and those from the blank were mostly more negative than the measured ones. This layer's mean shift is negative from the blank and positive from the stack with no layer, so the calculation doesn't show which way it moves a threshold.", "threshold_shift_of_all_cells_V": {"mean": -0.161, "standard_error": 0.064, "cells": 128, "mean_from_the_stack_with_no_layer": 0.104}, "r2SCAN": {"vacuum_step_hafnia_less_silica_eV": -2.037, "slab_gap_eV": 3.161, "highest_filled_state_shares": {"O": 0.94, "Si": 0.03, "Hf": 0.01, "Be": 0.01, "Nb": 0.02}, "lowest_empty_state_shares": {"O": 0.31, "Si": 0.0, "Hf": 0.05, "Be": 0.01, "Nb": 0.63}, "threshold_shift_V": 0.466, "largest_force_left_eV_per_angstrom": 0.44, "dopants": {"Be": {"effective_coordination_number": 3.7, "oxygen_bond_angstrom": 1.649, "share_of_its_oxygens_on_Si": 0.38, "share_of_its_oxygens_on_Hf": 0.75}, "Nb": {"effective_coordination_number": 4.52, "oxygen_bond_angstrom": 1.909, "share_of_its_oxygens_on_Si": 0.26, "share_of_its_oxygens_on_Hf": 0.7}}, "Si_O_Si_bridges": 43, "oxygens_on_one_Si": 10, "O_O_bonds": 0}, "structure_from_the_learned_potentials": {"cell_angstrom": [10.5, 10.5, 29.0], "elements": "O Si Si O O Si Si O O Si O O O O O O Si Si O O O O O Si O O O O O Si O O Si Si Si O O O O O Si O Si O O Si O Si O O O O O O Si Si Si O Si O Si O O O O O Si Si Si O O O O O O O Hf O O Hf Hf O Hf O Hf O O Hf O O O Hf O O Hf O Hf O O Hf O O O O Hf O O O Hf Hf O O O Hf O Hf O Hf O O O Hf O Hf O Hf O O O Hf O O Hf O O Hf O Hf O O O Hf O O O O O O O O O Be O O O O Nb O O Nb O O Nb Nb Nb Nb O Be O", "tags": "0111011010010010000011001111000001011000110100110100011000110100110110001221211212112121121222211112112222122112222121112112211212111221221121221111111111111111111111111", "positions_angstrom": [[3.617, 1.126, 7.3], [9.522, 1.735, 11.804], [7.925, 9.687, 14.485], [7.363, 0.665, 9.656], [2.63, 7.328, 5.473], [9.444, 4.748, 12.364], [3.709, 1.825, 11.253], [6.095, 4.151, 5.71], [6.524, 6.653, 12.864], [1.507, 3.139, 6.096], [9.418, 0.23, 5.927], [2.216, 8.443, 9.914], [2.141, 4.634, 5.857], [0.182, 6.115, 5.919], [5.206, 1.141, 11.4], [10.441, 2.784, 5.764], [6.279, 2.517, 5.9], [1.749, 6.162, 6.249], [7.219, 9.412, 6.779], [8.988, 1.961, 7.85], [2.665, 1.158, 12.265], [8.925, 2.737, 19.902], [2.459, 2.173, 5.199], [8.832, 9.543, 6.88], [6.288, 2.979, 10.076], [5.536, 8.295, 11.177], [7.998, 7.592, 10.716], [2.422, 6.781, 11.967], [9.32, 8.074, 6.483], [2.61, 7.685, 8.569], [4.846, 8.746, 6.24], [6.202, 2.205, 7.499], [6.778, 5.261, 6.701], [6.952, 7.942, 11.966], [9.443, 6.507, 6.855], [9.824, 1.317, 10.256], [7.865, 1.651, 11.966], [1.699, 2.822, 7.691], [9.465, 6.393, 8.486], [7.808, 2.2, 5.449], [1.516, 7.932, 11.273], [5.452, 5.847, 10.549], [3.26, 8.761, 6.016], [0.066, 7.444, 10.739], [5.09, 1.649, 5.184], [9.194, 1.832, 6.225], [3.022, 1.617, 9.798], [1.511, 0.195, 12.893], [9.324, 9.931, 8.378], [9.089, 5.262, 10.854], [3.969, 6.852, 8.882], [2.619, 8.9, 7.494], [6.53, 4.688, 8.2], [1.451, 9.223, 12.247], [6.681, 1.57, 10.827], [3.077, 2.262, 8.327], [6.088, 8.315, 7.146], [6.265, 6.781, 6.656], [9.265, 6.7, 10.129], [9.954, 3.228, 12.167], [3.602, 1.123, 5.669], [3.852, 3.455, 11.505], [8.343, 5.433, 6.356], [1.749, 6.509, 7.857], [7.58, 9.138, 12.943], [5.905, 3.944, 13.239], [5.746, 3.326, 8.577], [8.872, 0.85, 9.04], [5.232, 7.347, 9.847], [5.972, 8.356, 8.779], [3.092, 10.142, 5.166], [4.138, 3.494, 8.427], [0.777, 0.837, 18.212], [0.104, 7.804, 21.81], [0.153, 9.555, 23.765], [4.281, 9.426, 19.788], [1.518, 9.553, 22.29], [0.601, 6.536, 17.341], [1.457, 4.74, 15.112], [6.767, 2.546, 22.309], [5.391, 7.828, 19.633], [5.356, 0.801, 21.82], [7.56, 2.842, 18.293], [5.855, 7.777, 17.64], [9.359, 4.297, 23.401], [3.103, 7.584, 17.241], [8.211, 9.551, 23.83], [10.198, 4.499, 19.698], [4.022, 5.279, 16.443], [7.879, 4.296, 22.022], [6.298, 2.561, 20.068], [6.767, 6.047, 22.308], [2.954, 9.551, 23.825], [8.213, 6.05, 23.83], [1.518, 2.552, 22.288], [6.971, 9.249, 20.167], [2.403, 5.84, 18.348], [8.987, 4.248, 17.905], [1.723, 1.863, 16.337], [6.77, 9.548, 22.304], [9.986, 9.59, 20.006], [1.399, 5.805, 20.069], [5.397, 2.546, 23.781], [5.352, 4.296, 21.822], [1.517, 6.053, 22.29], [2.633, 7.804, 22.006], [6.157, 0.936, 17.864], [7.882, 7.798, 22.017], [9.357, 7.799, 23.4], [5.175, 4.542, 19.684], [6.496, 6.13, 20.245], [5.353, 7.792, 21.822], [8.212, 2.546, 23.834], [9.359, 0.8, 23.399], [5.398, 6.045, 23.781], [8.836, 8.03, 20.041], [0.102, 4.302, 21.809], [2.5, 8.922, 15.862], [9.229, 6.11, 20.113], [8.29, 8.425, 15.388], [0.154, 2.552, 23.766], [2.164, 2.409, 18.322], [3.784, 0.062, 16.292], [4.1, 4.3, 23.402], [5.397, 9.549, 23.771], [10.319, 4.634, 16.358], [9.306, 6.146, 15.631], [2.636, 0.801, 22.004], [6.43, 2.706, 16.005], [4.101, 7.8, 23.402], [0.476, 9.299, 16.412], [4.109, 2.217, 15.16], [10.053, 1.048, 19.725], [2.632, 4.305, 22.006], [0.153, 6.05, 23.767], [5.239, 0.627, 19.694], [0.107, 0.806, 21.808], [4.102, 0.799, 23.401], [8.896, 1.171, 17.749], [1.09, 2.529, 20.12], [7.884, 0.799, 22.014], [5.11, 4.052, 15.214], [2.955, 2.552, 23.817], [2.955, 6.054, 23.822], [8.718, 7.961, 18.056], [3.672, 1.48, 19.11], [1.04, 4.168, 17.997], [0.019, 0.815, 12.696], [3.772, 5.279, 13.673], [8.354, 4.905, 13.49], [6.506, 10.412, 14.981], [7.244, 5.814, 13.963], [1.994, 0.11, 14.458], [3.42, 4.032, 18.766], [9.091, 0.27, 14.926], [0.264, 5.587, 12.846], [4.965, 6.969, 16.25], [4.059, 6.325, 19.477], [6.262, 5.793, 15.271], [5.49, 1.002, 16.082], [1.594, 7.546, 14.647], [4.294, 8.147, 15.031], [1.831, 5.964, 13.765], [9.737, 7.738, 16.564], [4.87, 4.933, 12.137], [10.23, 1.026, 16.366], [6.223, 4.286, 18.093], [2.802, 1.245, 15.414], [9.867, 2.713, 15.773]]}, "structure_after_r2SCAN": {"cell_angstrom": [10.5, 10.5, 29.0], "elements": "O Si Si O O Si Si O O Si O O O O O O Si Si O O O O O Si O O O O O Si O O Si Si Si O O O O O Si O Si O O Si O Si O O O O O O Si Si Si O Si O Si O O O O O Si Si Si O O O O O O O Hf O O Hf Hf O Hf O Hf O O Hf O O O Hf O O Hf O Hf O O Hf O O O O Hf O O O Hf Hf O O O Hf O Hf O Hf O O O Hf O Hf O Hf O O O Hf O O Hf O O Hf O Hf O O O Hf O O O O O O O O O Be O O O O Nb O O Nb O O Nb Nb Nb Nb O Be O", "tags": "0111011010010010000011001111000001011000110100110100011000110100110110001221211212112121121222211112112222122112222121112112211212111221221121221111111111111111111111111", "positions_angstrom": [[3.617, 1.126, 7.3], [9.48, 1.712, 11.756], [7.641, 9.644, 14.198], [7.336, 0.656, 9.615], [2.63, 7.328, 5.473], [9.312, 4.649, 12.255], [3.682, 1.741, 11.22], [6.095, 4.151, 5.71], [6.752, 6.654, 12.926], [1.507, 3.139, 6.096], [9.418, 0.23, 5.927], [2.108, 8.426, 9.874], [2.141, 4.634, 5.857], [0.182, 6.115, 5.919], [5.181, 1.066, 11.355], [10.441, 2.784, 5.764], [6.279, 2.517, 5.9], [1.749, 6.162, 6.249], [7.219, 9.412, 6.779], [8.988, 1.961, 7.85], [2.633, 1.087, 12.241], [8.405, 2.527, 19.572], [2.459, 2.173, 5.199], [8.832, 9.543, 6.88], [6.262, 2.961, 10.083], [5.445, 8.195, 11.2], [7.846, 7.533, 10.553], [2.188, 6.776, 11.904], [9.32, 8.074, 6.483], [2.61, 7.685, 8.569], [4.846, 8.746, 6.24], [6.202, 2.205, 7.499], [6.778, 5.261, 6.701], [6.916, 7.874, 11.881], [9.443, 6.507, 6.855], [9.81, 1.239, 10.244], [7.831, 1.646, 11.934], [1.699, 2.822, 7.691], [9.465, 6.393, 8.486], [7.808, 2.2, 5.449], [1.34, 7.936, 11.194], [5.413, 5.786, 10.59], [3.26, 8.761, 6.016], [-0.116, 7.464, 10.718], [5.09, 1.649, 5.184], [9.194, 1.832, 6.225], [2.999, 1.56, 9.768], [1.42, 0.169, 12.805], [9.324, 9.931, 8.378], [8.903, 5.221, 10.788], [3.969, 6.852, 8.882], [2.619, 8.9, 7.494], [6.53, 4.688, 8.2], [1.275, 9.23, 12.143], [6.65, 1.532, 10.797], [3.077, 2.262, 8.327], [6.088, 8.315, 7.146], [6.265, 6.781, 6.656], [9.148, 6.657, 10.079], [9.969, 3.208, 11.99], [3.602, 1.123, 5.669], [3.814, 3.359, 11.474], [8.343, 5.433, 6.356], [1.749, 6.509, 7.857], [7.528, 9.212, 12.633], [5.74, 3.778, 13.366], [5.746, 3.326, 8.577], [8.851, 0.836, 9.022], [5.238, 7.288, 9.841], [5.972, 8.356, 8.779], [3.092, 10.142, 5.166], [4.138, 3.494, 8.427], [0.385, 0.61, 17.941], [-0.548, 7.591, 21.474], [-0.499, 9.342, 23.429], [3.638, 9.283, 19.432], [0.867, 9.341, 21.954], [0.049, 6.371, 17.0], [1.094, 4.672, 14.957], [6.116, 2.334, 21.973], [4.669, 7.633, 19.324], [4.704, 0.589, 21.484], [7.092, 2.594, 17.934], [5.4, 7.6, 17.44], [8.707, 4.085, 23.065], [2.645, 7.441, 17.096], [7.56, 9.338, 23.495], [9.606, 4.321, 19.34], [3.701, 5.191, 16.17], [7.227, 4.084, 21.686], [5.763, 2.418, 19.744], [6.116, 5.835, 21.972], [2.302, 9.339, 23.489], [7.561, 5.838, 23.494], [0.866, 2.34, 21.952], [6.311, 9.037, 19.857], [1.842, 5.684, 18.054], [8.43, 4.056, 17.515], [1.416, 1.725, 16.116], [6.119, 9.336, 21.968], [9.368, 9.399, 19.692], [0.776, 5.621, 19.745], [4.746, 2.334, 23.445], [4.7, 4.084, 21.486], [0.866, 5.841, 21.954], [1.982, 7.591, 21.67], [5.841, 0.629, 17.674], [7.23, 7.586, 21.681], [8.706, 7.587, 23.064], [4.639, 4.311, 19.333], [5.876, 5.895, 19.876], [4.701, 7.58, 21.486], [7.56, 2.334, 23.498], [8.708, 0.588, 23.063], [4.746, 5.833, 23.445], [8.2, 7.844, 19.708], [-0.55, 4.09, 21.473], [2.157, 8.786, 15.717], [8.6, 5.925, 19.713], [7.906, 8.354, 15.092], [-0.497, 2.34, 23.43], [1.677, 2.284, 18.068], [3.517, -0.115, 16.193], [3.449, 4.088, 23.067], [4.745, 9.337, 23.436], [9.831, 4.511, 15.962], [8.716, 6.06, 15.29], [1.984, 0.588, 21.668], [6.404, 2.335, 15.877], [3.449, 7.587, 23.067], [0.062, 9.183, 16.143], [3.944, 2.1, 15.181], [9.549, 0.842, 19.365], [1.98, 4.093, 21.671], [-0.498, 5.838, 23.431], [4.72, 0.408, 19.382], [-0.545, 0.594, 21.473], [3.45, 0.587, 23.065], [8.525, 1.018, 17.431], [0.546, 2.339, 19.817], [7.233, 0.587, 21.678], [5.137, 3.86, 15.385], [2.303, 2.34, 23.481], [2.303, 5.841, 23.486], [8.248, 7.889, 17.722], [3.254, 1.424, 18.801], [0.468, 4.002, 17.681], [-0.042, 0.852, 12.714], [3.596, 5.321, 13.456], [8.25, 4.593, 13.429], [6.158, 10.24, 14.634], [7.496, 5.84, 14.099], [1.848, -0.005, 14.364], [2.883, 3.917, 18.39], [8.782, 0.193, 14.67], [0.05, 5.596, 12.728], [4.65, 6.808, 15.958], [3.427, 6.08, 19.305], [6.072, 5.698, 15.214], [5.222, 0.739, 15.884], [1.229, 7.444, 14.511], [3.877, 8.02, 14.82], [1.643, 5.901, 13.624], [9.298, 7.667, 16.266], [4.834, 4.791, 12.164], [9.928, 0.884, 16.088], [5.58, 3.951, 17.592], [2.601, 1.103, 15.341], [9.573, 2.555, 15.473]]}, "run_times": ["melt and quench of 2 cells with the learned potential PET-MAD, 64 runs (169 atoms): 3,645 to 6,798 s each on 4 vCPUs (AMD EPYC).", "r²SCAN relaxation, 128 runs (169 atoms): 113 to 1,267 s each on 16 vCPUs (AMD EPYC, Intel Xeon).", "HSE06 single point, 4 runs (169 atoms): 490 to 841 s each on 16 vCPUs (AMD EPYC, Intel Xeon)."]}